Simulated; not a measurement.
{"property": "local vibrational modes of a defect", "host": "germanium", "formula": "Ge", "defect": "S on a site of Ge paired with S on a site of Ge", "symbol": "S_Ge–S_Ge", "charge": "+2", "space_group_of_the_host": "Fd-3m", "series": ["Local modes of S on a site of Ge paired with another defect, in germanium", "Local modes of S_Ge–S_Ge in germanium, by charge", "Local modes of S_Ge–S_Ge(+2) across hosts"], "method": "Every value is calculated by DFT, and not measured, in the plane-wave PAW program VASP 6.6.1, and is in the meta-GGA r²SCAN unless it's under another method's name. The cell has 64 sites, on the measured lattice (at 298 K, doi:10.1107/S0021889875010965), with a shifted 2×2×2 k-mesh, a cutoff of 500 eV and the PAW files Ge_d and S_GW. Its charge has a uniform background, and its forces no correction for that. Each run began with a rough one in PBEsol, from neutral atoms, whose mismatch in charge can set off a BRMIX warning there. The form and spin that it starts from were the lowest at this charge in HSE06, in a search of many sites, shapes and spins in our DFT code, on an earlier build, in which this charge is stable for some Fermi levels. That leaves out states whose carrier spreads into the host's bands. Such a search misses a lower form in about 4% of cases. r²SCAN relaxed that start, and moved each light atom (S#2 and S#1) by ±0.02 Å along three axes. The other force constants began as the perfect supercell's in r²SCAN, with guessed springs for new bonds. Those that a local mode needs were then calculated, by further moves along it, until at least 95% of it lay along calculated moves. That analysis is by our own code. To compare methods, r²SCAN, the screened hybrid HSE06 and the GGAs PBEsol and RPBE were each set to relax the defect in a cell of 64 sites with one k-point, and to move it there along the highest of those modes, up to three (only the highest of a degenerate set), allowing for a small change in their shape. All keep that one lattice. Each method's own would change its values. There is no dispersion term, spin–orbit coupling, temperature or zero-point expansion of the lattice.", "lab_check": "For modes of heavier atoms, r²SCAN passed a check against 45 measured lines in semiconductors, with none in an oxide. It found no mode for one. Its harmonic values of the rest were 2.0% off on average and 9% at worst, and its changes between defects in one host were 8% off, with the right sign in 269 of the 270 that were over 3%. HSE06 was about 2% off, and PBEsol and RPBE 3 to 4% too low. Over both H and heavier atoms, 45 isotope shifts were 4.6% off. Most of the measured lines were read in abstracts, reviews and tables, and no mode in a gap of the host's bands was among them.", "known_error": "No larger cell was tried in this host. In silicon, a cell of this size with this k-mesh mostly gave wavenumbers up to 3% lower than one of 216 sites, and another structure for H beside Pt or Ag. Harder PAW files at 950 eV changed 115 defects' modes by 0.5% on average and 7% at most. Moving every atom changed three defects' by at most 0.2%. A mode near a band's edge can count as local in one cell and not in another, and one can be missed if it's weakly localised, above all in a gap, or if it lies mostly on a displaced neighbour. Under 1,000 cm⁻¹ HSE06's values, which come from its forces, are now and then rough. ", "definitions": "A local mode here lies outside the perfect crystal's phonon bands (over 1% above their top, or in a gap and 2.5% clear of them), and has at least 30% of its kinetic energy on the light atoms and their neighbours. The defect's other atoms may have modes of their own, which are given apart, and only where they were calculated and lie over 2% above the bands. The point group is that of the atoms within about 3 Å of the defect, to 0.05 Å. Modes that it makes degenerate are given as one, at their mean, since the cell's shape and its k-points can split them, and can lower the point group too. Wavenumbers are harmonic unless they're called anharmonic, and are for each element's commonest isotope. Whether a mode shows in infrared absorption or Raman scattering isn't calculated. A light atom's force constants and own wavenumbers are with every other atom held, along its three principal axes, and aren't lines of a spectrum. Its quartiles are those of the wavenumbers among which its kinetic energy along that axis is shared once all atoms move. Inside the host's bands these are rough, since they rest mostly on the perfect crystal's force constants, and are no sharp lines. A small v is a vacancy.", "structure_in_r²SCAN": {"shape": "One S lies 0.37 Å from a 4-fold site of Ge, with 3 Ge at 2.38 Å. One S lies 0.36 Å from a 4-fold site of Ge, with 3 Ge at 2.38 Å. Those two atoms are 3.18 Å apart.", "point_group": "D3d", "atoms_Å": {"S#1": "0.000 0.000 0.000", "S#2": "-1.834 -1.835 -1.834", "Ge#3": "1.278 1.278 -1.552", "Ge#4": "-1.551 1.278 1.278", "Ge#5": "-0.285 -3.115 -3.115", "Ge#6": "1.278 -1.551 1.278", "Ge#7": "-3.114 -0.285 -3.115", "Ge#8": "-3.114 -3.115 -0.285"}, "largest_force_left_eV/Å": 0.005}, "electrons_in_r²SCAN": {"net_spin_μB": 0, "least_gap_within_one_spin_at_the_k_point_eV": 0.48, "energies_of_other_net_spins_above_it_unrelaxed_with_64_sites_and_one_k_point_eV": {"2 μB": 0.82}}, "top_of_the_host's_phonon_bands_in_r²SCAN": "297 cm⁻¹, from the force constants of a perfect cell of 216 sites.", "local_modes": [{"r²SCAN_wavenumber_cm⁻¹": 306, "degeneracy": 2, "split_in_this_cell_into_cm⁻¹": [306, 306], "lies": "3% above the host's phonon bands", "motion": "It's shared by S#1 and S#2.", "shares_of_its_kinetic_energy": {"S#1": 0.32, "S#2": 0.27, "Ge#3": 0.04, "Ge#4": 0.04, "Ge#6": 0.04, "Ge#5": 0.04, "Ge#8": 0.04, "Ge#7": 0.03}, "isotopes_in_r²SCAN": [{"change": "³⁴S in place of ³²S at S#2 and S#1", "wavenumber_cm⁻¹": 301, "shift_cm⁻¹": -5.0}], "by_method_with_64_sites_and_one_k_point_cm⁻¹": {"r²SCAN": 302, "HSE06": 316, "PBEsol": 299, "RPBE": 307}, "methods'_range_as_%_of_their_mean": 5.8}, {"r²SCAN_wavenumber_cm⁻¹": 303, "degeneracy": 2, "split_in_this_cell_into_cm⁻¹": [303, 303], "lies": "2% above the host's phonon bands", "shares_of_its_kinetic_energy": {"S#2": 0.24, "S#1": 0.2, "Ge#5": 0.05, "Ge#8": 0.05, "Ge#7": 0.05, "Ge#4": 0.04, "Ge#3": 0.04, "Ge#6": 0.04}, "isotopes_in_r²SCAN": [{"change": "³⁴S in place of ³²S at S#2 and S#1", "no_value": "It then mixes with other modes, or no longer counts as local."}], "by_method_with_64_sites_and_one_k_point_cm⁻¹": {"r²SCAN": 303, "HSE06": 311, "PBEsol": 296, "RPBE": 303}, "methods'_range_as_%_of_their_mean": 4.9}], "light_atoms_in_r²SCAN": [{"atom": "S#2", "neighbours_Å": {"Ge#5": 2.382, "Ge#7": 2.383, "Ge#8": 2.383}, "principal_axes": [{"axis": "0.75 -0.66 -0.09", "force_constant_eV/Å²": 8.5, "own_wavenumber_cm⁻¹": 269, "quartiles_cm⁻¹": [270, 300, 310]}, {"axis": "0.33 0.48 -0.81", "force_constant_eV/Å²": 8.49, "own_wavenumber_cm⁻¹": 269, "quartiles_cm⁻¹": [270, 300, 310]}, {"axis": "-0.58 -0.58 -0.58", "force_constant_eV/Å²": 4.4, "own_wavenumber_cm⁻¹": 193, "quartiles_cm⁻¹": [120, 200, 240]}]}, {"atom": "S#1", "neighbours_Å": {"Ge#6": 2.382, "Ge#3": 2.382, "Ge#4": 2.382}, "principal_axes": [{"axis": "0.09 -0.75 0.66", "force_constant_eV/Å²": 8.53, "own_wavenumber_cm⁻¹": 269, "quartiles_cm⁻¹": [270, 300, 310]}, {"axis": "0.81 -0.33 -0.49", "force_constant_eV/Å²": 8.52, "own_wavenumber_cm⁻¹": 269, "quartiles_cm⁻¹": [270, 300, 310]}, {"axis": "0.58 0.58 0.58", "force_constant_eV/Å²": 4.36, "own_wavenumber_cm⁻¹": 193, "quartiles_cm⁻¹": [120, 200, 240]}]}], "bonds_by_method_with_64_sites_and_one_k_point_Å": {"mean from S#2 to Ge#5, Ge#7 and Ge#8": {"r²SCAN": 2.385, "HSE06": 2.38, "PBEsol": 2.387, "RPBE": 2.387}, "mean from S#1 to Ge#6, Ge#3 and Ge#4": {"r²SCAN": 2.385, "HSE06": 2.38, "PBEsol": 2.387, "RPBE": 2.387}}, "host_crystal": {"primitive_cell_Å": ["0.0000 2.8289 -2.8289", "-2.8285 -2.8288 0.0000", "0.0000 2.8289 2.8289"], "supercell_matrices": {"64 sites": [[2, 4, 2], [2, 0, 2], [2, 0, -2]]}}, "run_times": ["r²SCAN relaxation, force constants and local modes, in VASP, in the small cell, on a 2×2×2 k-mesh (64 atoms): 11,490 s on 32 vCPUs (AMD EPYC).", "r²SCAN relaxation and displacements, in VASP, in the small cell (64 atoms): 1,054 s on 16 vCPUs (Intel Xeon).", "HSE06 relaxation and displacements, in VASP, in the small cell (64 atoms): 3,259 s on 32 vCPUs (AMD EPYC).", "PBEsol relaxation and displacements, in VASP, in the small cell (64 atoms): 576 s on 16 vCPUs (AMD EPYC).", "RPBE relaxation and displacements, in VASP, in the small cell (64 atoms): 501 s on 16 vCPUs (Intel Xeon).", "r²SCAN single point at another spin, in VASP, in the small cell (64 atoms): 205 s on 32 vCPUs (AMD EPYC)."]}